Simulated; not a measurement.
{"formula": "TiNI", "space_group": "Pmmn", "property": "infrared spectrum", "method": {"name": "r²SCAN+rVV10, from the harmonic vibrations at Γ and the Born charges, with the response to a field in r²SCAN", "program": "dft", "known_error": "In our tests of r²SCAN on 200 measured infrared and Raman lines of 41 crystals, half of the frequencies were within 1.6% and nine in ten within 7%, soft ones worst, but no intensity was compared with a measurement."}, "notes": ["By symmetry, the optical modes are 3Ag + 3B2g + 3B3g, seen in Raman spectra alone; and 2B1u + 2B2u + 2B3u, seen in infrared spectra alone.", "Only a few kinds of bond are examined in naming a mode's motion, so it may also stretch others.", "The lines are at their harmonic, transverse frequencies. Stability away from Γ wasn't calculated. Intensities are areas, averaged over directions and for a mole of the formula as it's written. A relative one has the largest as 100, and is null where symmetry forbids the line. Brackets give the direction of the field that is absorbed. Only the main shares of the kinetic energy are given."], "caution": "Some of these results are doubtful; see the notes after them.", "structure": {"origin_choice": 2, "cell": {"a": 3.521, "b": 3.928, "c": 9.026}, "sites": [["Ti", "2a", 0.25, 0.25, 0.0777], ["N", "2b", 0.25, 0.75, 0.0342], ["I", "2b", 0.25, 0.75, 0.6796]], "relaxed_in": "r²SCAN+rVV10", "starting_structure": "a measured one from the Crystallography Open Database"}, "values": {"infrared_active_lines": 6, "strongest_line_cm-1": null}, "ground_state": {"method": "r²SCAN+rVV10", "program": "dft", "energy_above_hull_meV_per_atom": 0, "magnetic_order": "none"}, "notes_on_the_results": {"notes": ["In r²SCAN+rVV10 the gap is only 0.06 eV, under our limit of 0.1 eV, below which the response to a field may not be converged. So the spectrum's numbers are only as calculated, and none but the number of lines counts as a value.", "The Born charges, as means over directions and each element's atoms, are 5.78 for Ti, −4.84 for N and −0.95 for I. A line's dipole needn't follow from the mean Born charges, since their principal values run from 2.05 to 8.13 for Ti, from −7.75 to −1.30 for N and from −1.71 to −0.38 for I.", "Spin–orbit coupling closes the gap in r²SCAN+rVV10, so these values, which leave it out, may be far off.", "The remaining notes are on the crystal's structure and ground state.", "In r²SCAN+rVV10, a gap as narrow as this crystal's is often half the real one, or less."]}, "run_times": {"this_property": ["r²SCAN+rVV10 finite-difference Γ-point phonons with their ground state (6 atoms, 294 k-points): 32 s on 16 vCPUs (AMD EPYC).", "r²SCAN DFPT permittivity and Born charges with their ground state (6 atoms, 294 k-points, 7,840-point k-mesh for the density and further k-points of its own for the field's response): 58 s on 16 vCPUs (AMD EPYC).", "Together these used 24 vCPU-minutes."]}}